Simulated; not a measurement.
{"formula": "CsSCN", "space_group": "Pnma", "property": "the elastic constants, and the bulk, shear and Young's moduli, in a hybrid", "method": {"name": "small strains in a hybrid, starting from the crystal as relaxed in B3LYP", "program": "dft", "run_in": "B3LYP", "in_general": "The crystal is strained slightly along each independent direction, in the hybrid that relaxed it and its own magnetic order. Each cell's atoms are relaxed on a coarse k-mesh, and r²SCAN's change of stress on a fine one corrects for that, except in a magnetic or correlated insulator, or where a strain nearly closes r²SCAN's gap. The moduli are Hill's means at 0 K. The DFT code relaxes the crystal and each strained cell's atoms, and gives the stresses. Our own scripts combine them and fit the constants."}, "structure": {"cell": {"a": 8.441, "b": 7.331, "c": 8.798}, "sites": [["Cs", "4c", 0.2557, 0.25, 0.0623], ["C", "4c", 0.2829, 0.25, 0.5052], ["N", "4c", 0.3793, 0.25, 0.4096], ["S", "4c", 0.1461, 0.25, 0.6389]], "relaxed_in": "B3LYP", "starting_structure": "a calculated one from the Materials Project"}, "values": {"bulk_modulus_in_GPa": null, "shear_modulus_in_GPa": null, "Young's_modulus_in_GPa": null}, "notes_on_the_results": {"notes": ["There are no elastic constants in B3LYP. The strained cells are first relaxed in r²SCAN, from the hybrid's structure. There a strain of about 1% moves atoms by up to 0.16 Å, too far for the stresses to be taken as linear in it. So in that functional, and at that lattice, the crystal is very soft along that motion, or unstable."]}, "run_times": {"this_calculation": ["r²SCAN relaxation in a fixed cell for the elastic constants, 7 runs (16 atoms, 36 k-points): from 11 s to 44 s (both of those: 7 steps) on 16 vCPUs, summing to 3.0 min."]}}